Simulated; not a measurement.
{"title": "Selective deposition: binding and first reactions of SiH₄ [silane] on Si₀.₅Ge₀.₅(100)-(2×1), with one Cl on each dimer atom", "notation": "A star marks what is bound to the surface.", "series": [{"series": "Selective deposition: SiH₄ [silane] on each surface", "what_changes": "the surface"}, {"series": "Selective deposition: each precursor on Si₀.₅Ge₀.₅(100)-(2×1), with one Cl on each dimer atom", "what_changes": "the precursor"}], "method": {"slab": "The slab was cut from the bulk crystal, with 7 atomic layers and an H-capped back. The lowest 2 layers and their H are held. For this record DFT relaxed all but the 32 held atoms of the slab's 80 (Ge₂₈Si₂₈H₁₆Cl₈), in a periodic cell of 11.07 by 11.07 Å at 90° (1.22 nm²) that is 27.5 Å high.", "dft": "Plane-wave PAW DFT, with a cutoff of 510 eV (around which the plane waves fade out), a 2×2 mesh of k-points shifted from Γ by 0.5 and 0.5 of a step, Gaussian smearing of 0.01 eV and a dipole correction. Each gas is one molecule in a box, at the same cutoff. Structures were converged on r²SCAN+rVV10's own forces, to 0.03 eV/Å unless a doubt says otherwise, by our optimiser, in which a learned potential only chooses the next point. Each energy is then a single point with a search for lower electronic states, magnetic ones included. The values in HSE06-D3(BJ), optB88-vdW, rev-vdW-DF2 and ωB97M-V are such single points on r²SCAN+rVV10's structures, and not those methods' own minima or saddles.", "search_for_poses": "Poses of the whole molecule were proposed by the learned potential PET-MAD-S 1.6.0 and another learned potential, from 208 starts and by brief heating. DFT relaxed 7 of the lowest. The bound state is the lowest that stayed whole, of those and of the reactions' own starts, and a lower one may exist.", "search_for_reactions": "The sorts of reaction were chosen by rule, from the molecule's groups and the face's sites. Each was searched with the potential PET-MAD (PET-MAD-S 1.6, learned from r²SCAN without spin), with D3(BJ) added, from many docked starts at a few sites of each kind and from the lowest poses, by climbing from half-made bonds and by driving them. A second search with a learned potential proposed further paths. DFT followed the likeliest paths of the likeliest sorts, going by their tops and by how firmly their products are held. A product is its own path's, and a lower one may lie at another site. A saddle has a negative curvature in DFT, and was followed down on both sides. No barrier was searched for between the gas, the bound state and a path's own start. A lower path, or another reaction altogether, may exist.", "warnings": "The optimiser's points go through the program's interface for dynamics, which can warn of a trajectory's energy whenever the search jumps to an unrelated structure. A real change of electronic state at a given structure shows against its single point, and is then listed as a doubt.", "states": "All of these are r²SCAN+rVV10's, unless a key names another method. An atom's number is its place in the cell, and a bonded neighbour is any atom within about 1.3 times the sum of the covalent radii, which at a saddle can be a mere contact. Energies count from the surface before the step, with any arriving gas far away. An imaginary wavenumber is from DFT's curvature along a direction that the optimiser's model gave, so its size is a lower limit. Bader's charges are left out where their basins were doubtful, and on a slab with covalent bonds between like atoms, where their signs can mislead. Löwdin's are on another scale, and are too positive by the electrons that their orbitals miss, as their mean shows. A slab's gap and edges are those of the whole thin slab at its k-points, surface states and underside included, so they aren't the material's own. Those points omit Γ, so they can overstate even the slab's gap, and serve only to compare states. Where a molecule has no bound empty level, its LUMO is a state of its box. The dipole is the whole cell's, and is positive where its positive end is on top. Lists of vibrations hold the other atoms still, and so can give a smaller imaginary one. Positions are those of the molecule and the atoms that hold it, with the vacuum along +z."}, "known_errors": ["This method's transition states missed our check against measurements: r²SCAN+rVV10 put 18 of 19, mostly of small molecules on silicon and metals, lower against the gas than experiments do, and was off by 0.38 eV on average (76% of their mean size, or 3.7 decades in a rate at 250 °C), and rev-vdW-DF2 by 0.30 eV (59%). A second check judged r²SCAN+rVV10's mean errors by pass marks that we fixed beforehand. Its measurements are mostly of small molecules, and its desorptions mostly of weakly bound ones, near 200 K. The 55 free-energy barriers to desorption from metals were 22% off, mostly too high, which passes, but is no better than guessing one value for all (rev-vdW-DF2 was 30% off, mostly too low, and misses). Without Au and Ag r²SCAN+rVV10's error is 32%, which would miss. The 31 on bare oxides and graphite were 18% off, which passes (rev-vdW-DF2 was 29% off, and misses). The 20 prefactors of desorption were 1.5 decades off, mostly too high, which only just passes, but is no better than guessing one value for all. The 16 free-energy barriers to a first reaction on metals were 26% off, mostly too low, which misses (rev-vdW-DF2 was 26% off, mostly too low, and misses). The 14 free-energy barriers to a layer's decomposition on metals were 51% off, mostly too high, which misses, and is no better than guessing one value for all (rev-vdW-DF2 was 50% off, and misses). The worst was four times too high, in a perfect layer that left its fragments no free site, and 3 more layers gave no value. The 10 chances that a precursor reacts at a collision were 4.2 decades off, too high in 8, which misses, and is no better than guessing one value for all (rev-vdW-DF2 was 4.0 decades off, too high in 8, and misses). About half of those references are our estimates from the dose that saturates a face, whereas the calculation is for its best site. The 12 chances that H₂ or CH₄ reacts at a collision with a metal were 1.6 decades off, too high in 12, which passes (rev-vdW-DF2 was 1.0 decades off, too high in 10, and passes). The 43 full layers' densities were 27% off, which misses. On metals the outcome was right for 42 of 43 molecules that react on heating, and 18 of 27 that leave whole, which misses. Another 5 of its slowest cases hadn't ended. No rate was checked for a precursor of Mo, Ru or Hf, on a native oxide, or for any precursor on a layer.", "In r²SCAN+rVV10, 39 bound states moved by 0.02 eV on average (1% of the binding), and by 0.2 eV at most. The tops of 34 fastest reactions moved by 0.11 eV (11% of the barrier): four were lower by 0.1 to 0.5 eV, and three were higher, the worst by 0.8 and 1.2 eV. Once a slower reaction's top fell by 0.5 eV, which made it the fastest. Both searches share their potentials and their rules for sites, so they can miss the same path.", "Outside the rates, energies are electronic ones, extrapolated to no smearing, with no zero-point, thermal or entropy terms and no spin–orbit coupling. They hold for this slab and coverage, and the slab's size wasn't varied for this case.", "The face is one ideal slab, without steps, defects or impurities other than any that its description names, and it carries one such molecule in each cell.", "These are calculated steps on ideal slabs, and no forecast of whether or where a film grows, even where the methods agree. A rule that we built on such steps called 22 of 50 published cases of selective deposition rightly (44%), where always saying “no selectivity” gets 25."], "doubts": ["The alloy is one random arrangement, with each layer half Ge and every dimer Si–Ge, whereas Ge gathers at a real face."], "binding": {"value": {"quantity": "adsorption energy, which is negative where it binds. With its sign turned it's the barrier to desorption, if none lies in the way of adsorption", "eV": {"r²SCAN+rVV10": -0.14, "HSE06-D3(BJ)": -0.18, "optB88-vdW": -0.19, "rev-vdW-DF2": -0.13, "ωB97M-V": -0.16}, "agreement": "The slab's 5 methods with dispersion agree on the sign, and span 0.06 eV, or 43% of r²SCAN+rVV10's value."}, "relaxed_poses_above_the_lowest_in_r²SCAN+rVV10_eV": "0.00, 0.00, 0.00, 0.01, 0.01, 0.01, 0.01. These are the relaxations' own energies, before any search for a lower magnetic state.", "held_by": "no bond or hydrogen bond, going by distances", "shortest_distances_Å": {"its Si to the face's Cl": 3.62}, "states": {"the surface alone": {"bonded_neighbours_Å": {"Cl74": "Ge50 2.16", "Cl76": "Ge52 2.16"}, "loewdin_charges_e": {"Cl74": -0.22, "Cl76": -0.21, "mean of all atoms": 0.04}, "gap_eV": {"r²SCAN+rVV10": 1.48, "HSE06-D3(BJ)": 1.89}, "band_edges_from_the_vacuum_eV": {"r²SCAN+rVV10": {"highest_filled": -6.31, "lowest_empty": -4.83}, "HSE06-D3(BJ)": {"highest_filled": -6.61, "lowest_empty": -4.71}}, "dipole_e_Å": -0.9}, "the free molecule": {"bonded_neighbours_Å": {"Si81": "H82 1.48, H84 1.48, H83 1.48, H85 1.48", "H84": "Si81 1.48"}, "loewdin_charges_e": {"Si81": 0.56, "H84": -0.08, "mean of all atoms": 0.05}, "homo_lumo_gap_eV": {"r²SCAN+rVV10": 8.81, "HSE06-D3(BJ)": 9.02}}, "the bound molecule": {"bonded_neighbours_Å": {"Cl74": "Ge50 2.17", "Cl76": "Ge52 2.16", "Si81": "H84 1.48, H82 1.48, H85 1.48, H83 1.48", "H84": "Si81 1.48"}, "loewdin_charges_e": {"Cl74": -0.22, "Cl76": -0.21, "Si81": 0.54, "H84": -0.09, "mean of all atoms": 0.04}, "gap_eV": {"r²SCAN+rVV10": 1.48, "HSE06-D3(BJ)": 1.89}, "dipole_e_Å": -0.91}}, "vibrations": {"method": "r²SCAN+rVV10, harmonic, with imaginary wavenumbers written as negative", "moving_atoms": "H4Si", "zero_point_energy_less_the_reactants_eV": 0.02, "wavenumbers_per_cm": [2245, 2239, 2235, 2227, 976, 973, 905, 904, 901, 126, 103, 70, 51, 34, 19]}, "positions_Å": "Ge50 8.81 7.78 15.08; Ge52 7.76 14.39 15.13; Cl74 8.25 8.30 17.10; Cl76 8.27 13.92 17.17; Si81 8.36 10.41 20.04; H82 9.63 9.65 19.99; H83 7.21 9.49 19.91; H84 8.33 11.39 18.93; H85 8.27 11.13 21.34"}, "reactions": [{"sort": "a swap of its H for the face's Cl", "equation": "Cl* + SiH₄ → H* + SiH₃Cl", "reacting_bonds": {"where_the_path's_search_began": "in place of a Cl atom bonded to one Ge", "bonds_to_form": ["Si81–Cl80", "H83–Ge56"], "bonds_to_break": ["Si81–H83"], "bonds_free_to_break_or_stay": ["Cl80–Ge56"]}, "outcome": "One saddle was found on the path. DFT relaxed another start at this site to a minimum with the by-product still adsorbed, and that gives the products on the surface. No way to it was joined.", "values": [{"quantity": "barrier, from the bound molecule to the highest saddle", "eV": {"r²SCAN+rVV10": 1.33, "HSE06-D3(BJ)": 1.28, "optB88-vdW": 1.24, "rev-vdW-DF2": 1.23, "ωB97M-V": 1.34}, "agreement": "The slab's 5 methods with dispersion span 0.11 eV, or 8% of r²SCAN+rVV10's value."}, {"quantity": "energy of the highest saddle, from the reactants apart", "eV": {"r²SCAN+rVV10": 1.2, "HSE06-D3(BJ)": 1.1, "optB88-vdW": 1.05, "rev-vdW-DF2": 1.1, "ωB97M-V": 1.18}, "agreement": "The slab's 5 methods with dispersion agree on the sign, and span 0.15 eV, or 12% of r²SCAN+rVV10's value."}, {"quantity": "reaction energy with all the products on the surface, from the reactants apart", "eV": {"r²SCAN+rVV10": -0.42, "HSE06-D3(BJ)": -0.42, "optB88-vdW": -0.38, "rev-vdW-DF2": -0.34, "ωB97M-V": -0.47}, "agreement": "The slab's 5 methods with dispersion agree on the sign, and span 0.13 eV, or 31% of r²SCAN+rVV10's value."}, {"quantity": "reaction energy with the by-product in the gas, from the reactants apart", "eV": {"r²SCAN+rVV10": -0.24, "HSE06-D3(BJ)": -0.19, "optB88-vdW": -0.13, "rev-vdW-DF2": -0.18, "ωB97M-V": -0.27}, "agreement": "The slab's 5 methods with dispersion agree on the sign, and span 0.14 eV, or 58% of r²SCAN+rVV10's value."}, {"quantity": "desorption energy of the by-product, which includes the surface's relaxation afterwards, with no barrier searched for", "eV": {"r²SCAN+rVV10": 0.18, "HSE06-D3(BJ)": 0.23, "optB88-vdW": 0.25, "rev-vdW-DF2": 0.17, "ωB97M-V": 0.2}, "agreement": "The slab's 5 methods with dispersion agree on the sign, and span 0.08 eV, or 44% of r²SCAN+rVV10's value."}], "states": [{"state": "the path's start", "is": "a minimum", "energy_eV": -0.11, "lengths_Å": {"Si81–Cl80": 3.93, "H83–Ge56": 4.26, "Si81–H83": 1.48, "Cl80–Ge56": 2.16}, "bonded_neighbours_Å": {"Ge56": "Cl80 2.16, Si48 2.41, Si51 2.47, Ge41 2.44", "Cl80": "Ge56 2.16", "Si81": "H83 1.48, H84 1.48, H85 1.48, H82 1.48", "H83": "Si81 1.48"}, "loewdin_charges_e": {"Ge56": 0.27, "Cl80": -0.22, "Si81": 0.54, "H83": -0.09, "mean of all atoms": 0.04}, "gap_eV": {"r²SCAN+rVV10": 1.48, "HSE06-D3(BJ)": 1.89}, "dipole_e_Å": -0.92}, {"state": "the saddle", "is": "a saddle", "energy_eV": 1.2, "lengths_Å": {"Si81–Cl80": 2.6, "H83–Ge56": 1.69, "Si81–H83": 1.65, "Cl80–Ge56": 2.89}, "angles_deg": {"H83–Si81–Cl80": 74, "Ge56–Cl80–Si81": 71, "Si81–H83–Ge56": 146, "Cl80–Ge56–H83": 65}, "imaginary_wavenumber_per_cm": 172, "bonded_neighbours_Å": {"Ge56": "H83 1.69, Si48 2.39, Si51 2.44, Ge41 2.43", "Cl80": "Si81 2.60", "Si81": "H85 1.47, H84 1.47, H82 1.49, H83 1.65, Cl80 2.60", "H83": "Si81 1.65, Ge56 1.69"}, "loewdin_charges_e": {"Ge56": 0.23, "Cl80": -0.44, "Si81": 0.73, "H83": -0.1, "mean of all atoms": 0.04}, "gap_eV": {"r²SCAN+rVV10": 1.47, "HSE06-D3(BJ)": 1.88}, "dipole_e_Å": -0.65}, {"state": "the path's end", "is": "a minimum", "energy_eV": -0.21, "lengths_Å": {"Si81–Cl80": 2.07, "H83–Ge56": 1.53, "Si81–H83": 2.97, "Cl80–Ge56": 3.47}, "bonded_neighbours_Å": {"Ge56": "H83 1.53, Si48 2.40, Si51 2.43, Ge41 2.44", "Cl80": "Si81 2.07", "Si81": "H85 1.48, H84 1.48, H82 1.48, Cl80 2.07", "H83": "Ge56 1.53"}, "loewdin_charges_e": {"Ge56": 0.07, "Cl80": -0.25, "Si81": 0.76, "H83": -0.01, "mean of all atoms": 0.04}, "gap_eV": {"r²SCAN+rVV10": 1.51, "HSE06-D3(BJ)": 1.92}, "dipole_e_Å": -0.54}, {"state": "the surface after the step", "is": "a minimum", "lengths_Å": {"H83–Ge56": 1.53}, "bonded_neighbours_Å": {"Ge56": "H83 1.53, Si48 2.40, Si51 2.45, Ge41 2.44", "H83": "Ge56 1.53"}, "loewdin_charges_e": {"Ge56": 0.06, "H83": 0.02, "mean of all atoms": 0.04}, "gap_eV": {"r²SCAN+rVV10": 1.49, "HSE06-D3(BJ)": 1.9}, "band_edges_from_the_vacuum_eV": {"r²SCAN+rVV10": {"highest_filled": -6.18, "lowest_empty": -4.69}, "HSE06-D3(BJ)": {"highest_filled": -6.46, "lowest_empty": -4.56}}, "dipole_e_Å": -0.8}, {"state": "the leaving gas", "is": "a molecule of SiH₃Cl", "lengths_Å": {"Si81–Cl80": 2.05}, "bonded_neighbours_Å": {"Cl80": "Si81 2.05", "Si81": "H82 1.48, H84 1.48, H85 1.48, Cl80 2.05"}, "loewdin_charges_e": {"Cl80": -0.26, "Si81": 0.8, "mean of all atoms": 0.06}, "homo_lumo_gap_eV": {"r²SCAN+rVV10": 7.31, "HSE06-D3(BJ)": 7.88}}, {"state": "the products together on the surface", "bonded_neighbours_Å": {"Ge56": "H83 1.53, Si48 2.40, Si51 2.45, Ge41 2.44", "Cl80": "Si81 2.05", "Si81": "H84 1.48, H85 1.48, H82 1.48, Cl80 2.05", "H83": "Ge56 1.53"}, "loewdin_charges_e": {"Ge56": 0.06, "Cl80": -0.26, "Si81": 0.78, "H83": 0.02, "mean of all atoms": 0.04}, "gap_eV": {"r²SCAN+rVV10": 1.49, "HSE06-D3(BJ)": 1.9}, "dipole_e_Å": -0.82}], "vibrations_at_its_top": {"method": "r²SCAN+rVV10, harmonic, with imaginary wavenumbers written as negative", "moving_atoms": "H4ClSi", "zero_point_energy_less_the_reactants_eV": 0.02, "wavenumbers_per_cm": [2314, 2279, 2160, 1707, 1007, 991, 901, 824, 681, 501, 437, 215, 179, 148, 79, 54, 20, -167]}, "positions_Å": {"the saddle": "Ge41 4.24 4.12 13.94; Si48 1.44 1.29 13.79; Si51 5.06 0.41 15.10; Ge56 3.33 2.12 14.98; Cl80 1.18 3.88 15.77; Si81 2.42 3.06 17.89; H82 3.31 2.21 18.73; H83 3.02 2.18 16.64; H84 2.97 4.43 17.91; H85 1.04 2.83 18.35", "the surface after the step": "Ge41 4.21 4.07 13.94; Si48 1.46 1.30 13.82; Si51 4.99 0.47 15.13; Ge56 3.25 2.19 15.17; H83 2.83 2.53 16.60"}}, {"sort": "scission of its Si–H bond", "equation": "SiH₄ → SiH₃* + H*, opening one of the face's Si–Ge bonds", "reacting_bonds": {"where_the_path's_search_began": "with the molecule's Si brought to a Ge atom bonded to one Cl and three Si, and its H to a Si atom bonded to one Cl and three Ge, across the bond between those", "bonds_to_form": ["Si81–Ge50", "H82–Si53"], "bonds_to_break": ["Si81–H82", "Ge50–Si53"]}, "outcome": "One saddle was found on the path.", "values": [{"quantity": "barrier, from the bound molecule to the highest saddle", "eV": {"r²SCAN+rVV10": 1.92, "HSE06-D3(BJ)": 1.91, "optB88-vdW": 1.81, "rev-vdW-DF2": 1.8, "ωB97M-V": 1.94}, "agreement": "The slab's 5 methods with dispersion span 0.14 eV, or 7% of r²SCAN+rVV10's value."}, {"quantity": "energy of the highest saddle, from the reactants apart", "eV": {"r²SCAN+rVV10": 1.78, "HSE06-D3(BJ)": 1.73, "optB88-vdW": 1.62, "rev-vdW-DF2": 1.67, "ωB97M-V": 1.79}, "agreement": "The slab's 5 methods with dispersion agree on the sign, and span 0.17 eV, or 10% of r²SCAN+rVV10's value."}, {"quantity": "reaction energy with all the products on the surface, from the reactants apart", "eV": {"r²SCAN+rVV10": 0.34, "HSE06-D3(BJ)": 0.21, "optB88-vdW": 0.33, "rev-vdW-DF2": 0.4, "ωB97M-V": 0.21}, "agreement": "The slab's 5 methods with dispersion agree on the sign, and span 0.19 eV, or 56% of r²SCAN+rVV10's value."}], "states": [{"state": "the saddle", "is": "a saddle", "energy_eV": 1.78, "lengths_Å": {"Si81–Ge50": 2.87, "H82–Si53": 1.58, "Si81–H82": 1.63, "Ge50–Si53": 3.26}, "angles_deg": {"H82–Si81–Ge50": 76, "Si53–Ge50–Si81": 58, "Si81–H82–Si53": 135, "Ge50–Si53–H82": 64}, "imaginary_wavenumber_per_cm": 206, "bonded_neighbours_Å": {"Ge50": "Cl74 2.22, Si47 2.40, Si42 2.41, Si81 2.87", "Si53": "H82 1.58, Cl77 2.05, Ge46 2.37, Ge45 2.38", "Si81": "H84 1.47, H85 1.48, H83 1.49, H82 1.63, Ge50 2.87", "H82": "Si53 1.58, Si81 1.63"}, "loewdin_charges_e": {"Ge50": 0.0, "Si53": 0.6, "Si81": 0.67, "H82": -0.1, "mean of all atoms": 0.04}, "gap_eV": {"r²SCAN+rVV10": 1.46, "HSE06-D3(BJ)": 1.86}, "dipole_e_Å": -0.63}, {"state": "the path's end", "is": "a minimum", "energy_eV": 0.34, "lengths_Å": {"Si81–Ge50": 2.4, "H82–Si53": 1.49, "Si81–H82": 2.5, "Ge50–Si53": 3.59}, "bonded_neighbours_Å": {"Ge50": "Cl74 2.21, Si81 2.40, Si47 2.41, Si42 2.42", "Si53": "H82 1.49, Cl77 2.03, Ge46 2.35, Ge45 2.36", "Si81": "H84 1.48, H83 1.48, H85 1.48, Ge50 2.40", "H82": "Si53 1.49"}, "loewdin_charges_e": {"Ge50": 0.19, "Si53": 0.55, "Si81": 0.48, "H82": -0.12, "mean of all atoms": 0.04}, "gap_eV": {"r²SCAN+rVV10": 1.5, "HSE06-D3(BJ)": 1.92}, "dipole_e_Å": -0.69}]}], "rates": {"about": "Rates are by transition-state theory, from each named method's energies on r²SCAN+rVV10's structures, with a value for each temperature. The spread is the range of the methods' logarithms. rev-vdW-DF2 and optB88-vdW are close kin, so their agreement shows little. Gases are ideal, with their translation, rigid rotation, symmetry number and spin. Calculated vibrations are r²SCAN+rVV10's harmonic ones, of the whole molecule and of the surface's light atoms that it engages. A small imaginary one counts as real, and any under 50 cm⁻¹ is raised to that. Estimated vibrations come from a rule of ours, which turns a gas's rigid motions into soft vibrations and is fitted to calculated ones, so their prefactors are only typical ones. On 919 calculated states, most of them outside that fit, it misses the free energy's thermal part by 12% on average (about 13-fold in a rate at 280 °C), and by far more with bulky ligands, so it's shifted to match a like calculated state where there is one. Every site is taken to cover 0.2 nm², to match the calculated one, to ignore its neighbours and to trap each molecule that strikes it while it's empty. Desorption follows from that by detailed balance. “At once” marks a constant over kT/h, about 10¹³ s⁻¹, where this theory fails and no spread is given. A reaction's rate is how fast an unreacted site is converted for good, if that were its only reaction. A product can fall back until its by-product leaves, or until a further step uses it up, which is assumed to take a second. Only the time that a site spends unreacted is counted, so a rate can exceed that step's. The rate includes the wait for a molecule, so it can't exceed the collisions, and methods that all reach that limit may still differ on the barrier. Tunnelling, other conformers and a weakly bound molecule's free gliding are left out, so the spread isn't the whole error. These are single steps on an ideal face, and not rates of growth.", "celsius": [150, 250, 350, 450], "gas_pressure_Pa": 10, "log10_collisions_with_a_site_per_second": [4.7, 4.6, 4.6, 4.5], "the_whole_molecule": {"vibrations": "calculated", "entropy_of_adsorption_J_per_mol_K_at_250_C_and_1_bar": -88, "desorption": {"log10_prefactor_per_second_at_250_C": 13.0, "arrhenius_activation_energy_eV_at_250_C": {"r²SCAN+rVV10": 0.02, "rev-vdW-DF2": 0.02, "optB88-vdW": 0.08, "HSE06-D3(BJ)": 0.07, "ωB97M-V": 0.05}, "log10_rate_constant_per_second": {"r²SCAN+rVV10": [12.7, 12.8, 12.8, 12.8], "rev-vdW-DF2": [12.8, 12.9, 12.9, 12.8], "optB88-vdW": [12.1, 12.3, 12.4, 12.4], "HSE06-D3(BJ)": [12.2, 12.4, 12.4, 12.5], "ωB97M-V": [12.4, 12.6, 12.6, 12.6], "spread": [0.7, 0.6, 0.5, 0.4]}}, "log10_share_of_sites_taken_if_it_did_not_react": {"r²SCAN+rVV10": [-8.0, -8.2, -8.2, -8.3], "rev-vdW-DF2": [-8.1, -8.2, -8.3, -8.3], "optB88-vdW": [-7.4, -7.7, -7.8, -7.9], "HSE06-D3(BJ)": [-7.5, -7.7, -7.9, -7.9], "ωB97M-V": [-7.8, -8.0, -8.1, -8.1], "spread": [0.7, 0.5, 0.5, 0.4]}}, "reactions": [{"equation": "Cl* + SiH₄ → H* + SiH₃Cl", "vibrations": "calculated", "over_its_transition_state_from_the_bound_molecule": {"log10_prefactor_per_second_at_250_C": 10.6, "arrhenius_activation_energy_eV_at_250_C": {"r²SCAN+rVV10": 1.3, "rev-vdW-DF2": 1.2, "optB88-vdW": 1.21, "HSE06-D3(BJ)": 1.26, "ωB97M-V": 1.31}, "log10_rate_constant_per_second": {"r²SCAN+rVV10": [-4.9, -2.0, 0.0, 1.5], "rev-vdW-DF2": [-3.7, -1.0, 0.9, 2.2], "optB88-vdW": [-3.9, -1.1, 0.8, 2.1], "HSE06-D3(BJ)": [-4.4, -1.5, 0.4, 1.8], "ωB97M-V": [-5.0, -2.0, 0.0, 1.5], "spread": [1.3, 1.0, 0.9, 0.7]}}, "log10_reverse_rate_constant_per_second": {"r²SCAN+rVV10": [-7.1, -3.5, -1.1, 0.7], "rev-vdW-DF2": [-5.1, -1.9, 0.3, 1.9], "optB88-vdW": [-5.0, -1.8, 0.4, 2.0], "HSE06-D3(BJ)": [-6.2, -2.7, -0.4, 1.3], "ωB97M-V": [-7.6, -3.9, -1.4, 0.4], "spread": [2.6, 2.1, 1.8, 1.6]}, "desorption_of_its_by_product": "at once", "log10_chance_that_a_colliding_molecule_reacts_before_it_leaves": {"r²SCAN+rVV10": [-17.6, -14.8, -12.8, -11.3], "rev-vdW-DF2": [-16.5, -13.8, -12.0, -10.6], "optB88-vdW": [-15.9, -13.4, -11.6, -10.3], "HSE06-D3(BJ)": [-16.6, -13.9, -12.0, -10.7], "ωB97M-V": [-17.4, -14.6, -12.6, -11.2], "spread": [1.7, 1.4, 1.2, 1.0]}, "log10_rate_per_site_per_second_if_it_were_the_only_reaction": {"r²SCAN+rVV10": [-13.0, -10.1, -8.2, -6.7], "rev-vdW-DF2": [-11.8, -9.2, -7.4, -6.1], "optB88-vdW": [-11.3, -8.8, -7.0, -5.7], "HSE06-D3(BJ)": [-11.9, -9.3, -7.5, -6.1], "ωB97M-V": [-12.8, -10.0, -8.1, -6.6], "spread": [1.7, 1.3, 1.2, 1.0]}}, {"equation": "SiH₄ → SiH₃* + H*, opening one of the face's Si–Ge bonds", "note": "By r²SCAN+rVV10 at 350 °C its product mostly falls back, so its rate rests on the assumed further step, and would be higher if that is quicker.", "vibrations": "calculated and estimated", "over_its_transition_state_from_the_bound_molecule": {"log10_prefactor_per_second_at_250_C": 10.6, "log10_rate_constant_per_second": {"r²SCAN+rVV10": [-12.6, -8.2, -5.2, -3.0], "rev-vdW-DF2": [-11.2, -7.0, -4.2, -2.2], "optB88-vdW": [-11.2, -7.1, -4.2, -2.2], "HSE06-D3(BJ)": [-12.4, -8.0, -5.1, -2.9], "ωB97M-V": [-12.9, -8.4, -5.3, -3.1], "spread": [1.7, 1.4, 1.1, 0.9]}}, "log10_rate_per_site_per_second_if_it_were_the_only_reaction": {"r²SCAN+rVV10": [-20.6, -16.5, -15.4, -14.9], "rev-vdW-DF2": [-19.3, -16.6, -15.9, -15.3], "optB88-vdW": [-18.7, -16.0, -15.3, -14.9], "HSE06-D3(BJ)": [-20.0, -15.8, -14.3, -14.0], "ωB97M-V": [-20.7, -16.4, -14.4, -14.0], "spread": [2.0, 0.8, 1.6, 1.3]}}]}, "run_times": ["placing of the adsorbate's starts, by geometry alone: 2 s on 4 vCPUs (AMD EPYC).", "relaxations with a learned potential, and not DFT, 2 runs (85 atoms): 1 to 11 s each on one shared H100.", "anneals by molecular dynamics, and relaxations with a learned potential, and not DFT, 3 runs (80 to 85 atoms): 35 to 61 s each on one shared H100.", "search for poses with the learned potential PET-MAD-S 1.6.0 and D3 (85 atoms): 682 s on 16 vCPUs (Intel Xeon).", "r²SCAN+rVV10 relaxation, with the learned potential PET-MAD choosing the steps, 13 runs (80 to 85 atoms): 34 to 345 s each on 16 vCPUs (AMD EPYC, Intel Xeon).", "r²SCAN+rVV10 single point, with a search for lower electronic states, 13 runs (80 to 85 atoms): 72 to 289 s each on 16 vCPUs (AMD EPYC, Intel Xeon).", "r²SCAN+rVV10 relaxation of a molecule in the DFT code, with the learned potential PET-MAD choosing the steps, 2 runs (5 atoms): 15 to 28 s each on 8 vCPUs (AMD EPYC, Intel Xeon).", "r²SCAN+rVV10 single point of a molecule in the DFT code, with a search for lower electronic states, 2 runs (5 atoms): 26 to 28 s each on 8 vCPUs (AMD EPYC, Intel Xeon).", "search for the step's paths with the learned potential PET-MAD and D3(BJ), 2 runs (85 atoms): 1,704 to 2,060 s each on 16 vCPUs (AMD EPYC).", "first guesses at the step's saddles with the learned potential PET-MAD and D3(BJ), 2 runs (85 atoms): 232 to 309 s each on 16 vCPUs (AMD EPYC).", "searches for saddles and their ends with a learned potential, and not DFT, 6 runs (85 atoms): 9 to 260 s each on one shared H100.", "turning groups about their bonds, with no energies, 2 runs: 3 s each on 4 vCPUs (AMD EPYC).", "checks of the proposed structures with the learned potential PET-MAD and D3(BJ), 2 runs (85 atoms): 73 to 177 s each on 8 vCPUs (AMD EPYC).", "r²SCAN+rVV10 search for saddles and their ends in the DFT code, with the learned potential PET-MAD choosing the steps, 2 runs (85 atoms): 1,470 to 1,495 s each on 32 vCPUs (Intel Xeon).", "rev-vdW-DF2 single point of a molecule in the DFT code, with a search for lower electronic states, 2 runs (5 atoms): 15 to 68 s each on 8 vCPUs (AMD EPYC, Intel Xeon).", "optB88-vdW single point of a molecule in the DFT code, with a search for lower electronic states, 2 runs (5 atoms): 15 to 28 s each on 8 vCPUs (AMD EPYC, Intel Xeon).", "HSE06-D3(BJ) single point of a molecule in the DFT code, with a search for lower electronic states, 2 runs (5 atoms): 13 to 77 s each on 8 vCPUs (AMD EPYC, Intel Xeon).", "ωB97M-V single point of a molecule in the DFT code, with a search for lower electronic states, 2 runs (5 atoms): 166 to 211 s each on 8 vCPUs (Intel Xeon).", "rev-vdW-DF2 single point, with a search for lower electronic states, 3 runs (80 to 85 atoms): 62 to 216 s each on 16 vCPUs (AMD EPYC, Intel Xeon).", "optB88-vdW single point, with a search for lower electronic states, 3 runs (80 to 85 atoms): 52 to 114 s each on 16 vCPUs (AMD EPYC).", "HSE06-D3(BJ) single point, with a search for lower electronic states, 3 runs (80 to 85 atoms): 416 to 1,432 s each on 16 vCPUs (AMD EPYC, Intel Xeon).", "ωB97M-V single point, with a search for lower electronic states, 3 runs (80 to 85 atoms): 2,123 to 5,104 s each on 16 vCPUs (Intel Xeon).", "rev-vdW-DF2 single points on 4 structures in the DFT code, with a search for lower electronic states (85 atoms): 228 s on 16 vCPUs (AMD EPYC).", "optB88-vdW single points on 4 structures in the DFT code, with a search for lower electronic states (85 atoms): 650 s on 16 vCPUs (Intel Xeon).", "HSE06-D3(BJ) single points on 4 structures in the DFT code, with a search for lower electronic states (85 atoms): 4,614 s on 16 vCPUs (Intel Xeon).", "ωB97M-V single points on 4 structures in the DFT code, with a search for lower electronic states (85 atoms): 6,175 s on 16 vCPUs (AMD EPYC).", "rev-vdW-DF2 single points on 3 structures in the DFT code, with a search for lower electronic states (85 atoms): 459 s on 16 vCPUs (Intel Xeon).", "optB88-vdW single points on 3 structures in the DFT code, with a search for lower electronic states (85 atoms): 181 s on 16 vCPUs (AMD EPYC).", "HSE06-D3(BJ) single points on 3 structures in the DFT code, with a search for lower electronic states (85 atoms): 7,438 s on 16 vCPUs (Intel Xeon).", "ωB97M-V single points on 3 structures in the DFT code, with a search for lower electronic states (85 atoms): 13,516 s on 16 vCPUs (Intel Xeon).", "r²SCAN+rVV10 force constants by finite differences in the DFT code, 6 runs (80 to 85 atoms): 257 to 1,694 s each on 16 vCPUs (AMD EPYC, Intel Xeon).", "r²SCAN+rVV10 force constants by finite differences in the DFT code, 2 runs (5 atoms): 64 to 128 s each on 8 vCPUs (AMD EPYC, Intel Xeon)."]}